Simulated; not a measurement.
{"formula": "YIr2Al2", "space_group": "P4/nmm", "property": "plasma frequency and Fermi velocity", "method": {"name": "r²SCAN", "program": "The DFT code and BoltzTraP2 26.3.1", "known_error": "In our tests on 28 metals, its plasma frequencies missed the measured ones by 13% in the median and were mostly too high, most of all in the magnets Fe and FeSn, at 1.7 and 2.6 times the measured."}, "notes": ["BoltzTraP2 interpolated the bands from 126 irreducible k-points. The sums over the Fermi surface are at 300 K, without spin–orbit coupling. The plasma frequency is Drude's, unscreened. All electrons are taken to have one mean free path λ, which isn't calculated. Correlations that make electrons heavier are left out."], "structure": {"origin_choice": 2, "cell": {"a": 4.219, "c": 10.022}, "sites": [["Y", "2c", 0.25, 0.25, 0.2354], ["Ir", "2a", 0.75, 0.25, 0], ["Ir", "2c", 0.25, 0.25, 0.6331], ["Al", "2b", 0.75, 0.25, 0.5], ["Al", "2c", 0.25, 0.25, 0.8771]], "relaxed_in": "r²SCAN", "starting_structure": "a calculated one from the Alexandria database"}, "values": {"plasma_frequency_eV": 4.12, "rms_fermi_velocity_1e5_m_per_s": 5.36, "resistivity_times_mean_free_path_1e-16_ohm_m2": 16.0, "lowest_plasma_frequency_eV": 3.67, "highest_plasma_frequency_eV": 4.33, "resistivity_times_mean_free_path_along_best_axis_1e-16_ohm_m2": 14.0, "resistivity_times_mean_free_path_along_worst_axis_1e-16_ohm_m2": 22.2}, "ground_state": {"method": "r²SCAN", "program": "dft", "energy_above_hull_meV_per_atom": 35, "magnetic_order": "none"}, "notes_on_the_results": {"notes": ["The plasma frequency is 4.33 eV in the ab plane and 3.67 along c, with a root mean square of 4.12. On their own k-mesh, these sums have 0.40 states per eV and atom at the Fermi level.", "The resistivity times λ is 14.0 × 10⁻¹⁶ Ω m² in the ab plane and 22.2 along c, with a harmonic mean of 16.0."]}, "run_times": {"this_property": ["r²SCAN single point with band energies (10 atoms, 256 k-points, bands at 50 k-points): 15 s on 4 vCPUs (AMD EPYC).", "r²SCAN single point with band energies, 2 runs (10 atoms, 256 k-points): 8 s (bands at 126 k-points) and 9 s (bands at 320 k-points) on 16 vCPUs (AMD EPYC).", "BoltzTraP2, band interpolation and Boltzmann transport, 2 runs (10 atoms, 9 bands): 5 s (50 irreducible k-points) and 5 s (126 irreducible k-points) on 4 vCPUs (AMD EPYC).", "Together these used 6.2 vCPU-minutes."]}}